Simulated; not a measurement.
{"formula": "W", "space_group": "Im-3m", "property": "relaxed structure and ground state", "method": {"name": "vdW-DF3-opt2", "program": "VASP 6.6.1", "in_general": "The crystal is relaxed with density functional theory in VASP, a plane-wave PAW code, using vdW-DF3-opt2, a nonlocal van der Waals functional, with spin. DFT starts from a learned potential's guess (PET-MAD or PET-OMat) where that lies near the starting structure, and from the starting structure too where the guess goes far. A few collinear magnetic orders are tried wherever a moment survives, and the relaxation keeps the starting symmetry unless such an order lowers it. All this is at 0 K, for perfectly ordered crystals, without zero-point energy, spin–orbit coupling or a Hubbard U. VASP gives the energies, forces and stresses, and our own optimiser moves the atoms and the cell, with the stress corrected for the finite cutoff."}, "values": {"volume_Å3_per_atom": 15.86, "density_g_per_cm3": 19.25, "formation_energy_eV_per_atom": 0.0, "band_gap_eV": 0.0, "magnetic_order": "none"}, "structure": {"cell": {"a": 3.166}, "sites": [["W", "2a", 0, 0, 0]], "relaxed_in": "vdW-DF3-opt2", "starting_structure": "a measured one from the Crystallography Open Database", "before_relaxation": {"space_group": "Im-3m", "cell": {"a": 3.165}, "sites": [["W", "2a", 0, 0, 0]]}}, "measured": ["Measured at 298 K: a = 3.165 Å (Dubrovinsky and Saxena, Physics and Chemistry of Minerals, 1997; COD 9006486). The relaxed volume is 0.1% larger."], "notes_on_the_results": {"notes": ["Relaxed W: space group Im-3m, 1 atom in the primitive cell, 15.86 Å³ per atom, 19.25 g/cm³", "Neighbours: W has 14 W (8 at 2.74 and 6 at 3.17 Å).", "Formation energy: 0.000 eV per atom, from bcc W (space group Im-3m).", "Magnetism: no moments. No lower state came from starting with parallel spins.", "Band gap (vdW-DF3-opt2): none, so it is a metal. The density of states at the Fermi level, averaged over about 0.1 eV, is 0.43 per eV per atom."]}, "run_times": {"this_calculation": ["VASP, vdW-DF3-opt2 single point, 3 runs (1 atom, light settings): from 7 s (14×14×14 k-mesh) to 11 s (14×14×14 k-mesh, spin-polarised) on 16 vCPUs, summing to 28 s.", "The learned potential PET-OMat, finite-difference Hessian to precondition DFT's relaxation, 2 runs (1 atom): 12 s each on 4 vCPUs (AMD EPYC).", "VASP, vdW-DF3-opt2 relaxation, 2 runs (1 atom, 3 steps): 20 s (15×15×15 k-mesh) and 31 s (19×19×19 k-mesh) on 16 vCPUs (AMD EPYC).", "VASP, vdW-DF3-opt2 single point with band energies (1 atom, 14×14×14 k-mesh, bands at 232 k-points): 18 s on 16 vCPUs (AMD EPYC).", "Together these used 27 vCPU-minutes."]}}